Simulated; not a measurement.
{"formula": "Cu3Se2S", "space_group": "Cc", "property": "band gap", "method": {"name": "HSE06, without phonons or spin–orbit coupling", "program": "dft", "known_error": "In our tests HSE06 closed several narrow gaps, of up to 0.3 eV, and an optical one of 0.75 eV. A zero can also be false where the real crystal has a lower symmetry."}, "notes": ["The calculation keeps the crystal's symmetry, so it could miss a gap that needs orbitals or charges to order, or atoms to pair."], "caution": "The crystal's structure or ground state is in some doubt; see the notes after the results.", "structure": {"cell": {"a": 6.574, "b": 11.315, "c": 6.571, "beta": 110.1}, "sites": [["Cu", "4a", 0, 0.0756, 0], ["Cu", "4a", 0.0044, 0.2415, 0.5165], ["Cu", "4a", 0.0278, 0.4165, 0.0162], ["Se", "4a", 0.384, 0.0833, 0.134], ["Se", "4a", 0.3864, 0.2512, 0.6343], ["S", "4a", 0.3876, 0.4187, 0.1383]], "relaxed_in": "r²SCAN", "starting_structure": "a calculated one from the Alexandria database"}, "values": {"band_gap_eV": 0.0}, "ground_state": {"method": "r²SCAN", "program": "dft", "energy_above_hull_meV_per_atom": 19, "band_gap_eV": 0.0, "magnetic_order": "none"}, "notes_on_the_results": {"notes": ["The remaining notes are on the crystal's structure and ground state.", "The crystal lies 19 meV per atom above another structure of this formula, one from OQMD in space group Cmcm."]}, "run_times": {"this_property": ["HSE06 single point with band energies (12 atoms, 4×4×4 k-mesh, bands at 8 k-points): 61 s on 16 vCPUs (AMD EPYC).", "HSE06 single point (12 atoms, 4×4×4 k-mesh): 34 s on 16 vCPUs (AMD EPYC).", "Together these used 25 vCPU-minutes."]}}